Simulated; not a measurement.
{"formula": "SrAs2S4", "space_group": "Cc", "property": "spin–orbit splittings at the band edges", "method": {"name": "r²SCAN with spin–orbit coupling", "program": "dft", "known_error": "In our tests on 11 semiconductors with no atom heavier than tellurium, r²SCAN's split-off energies were typically 5% under the measured ones (in Carrier and Wei, arXiv:cond-mat/0403409), while its gaps are usually too narrow, and its spin splittings have had only one test against measurement (Sakano et al., arXiv:1205.3005)."}, "notes": ["The bands, and so the gap, were made self-consistent with spin–orbit coupling, with no atom moved.", "Coordinates of k are in the reciprocal axes of the conventional cell.", "The remaining notes are on the crystal's structure and ground state.", "The gap in r²SCAN+rVV10 is typically 20 to 30% too narrow, by our tests."], "values": {"r²SCAN_gap_without_the_coupling_eV": 1.95, "r²SCAN_gap_with_the_coupling_eV": 1.93, "valence_top_at": "near k = (0.5, 0, −0.44)", "conduction_bottom_at": "near k = (0.53, 0.2, −0.19)", "valence_spin_splitting_meV": 2, "conduction_spin_splitting_meV": 33}, "structure": {"cell": {"a": 11.285, "b": 9.164, "c": 8.833, "beta": 128.68}, "sites": [["Sr", "4a", 0, 0.1229, 0], ["As", "4a", 0.0157, 0.4831, 0.2324], ["As", "4a", 0.2811, 0.2436, 0.8323], ["S", "4a", 0.1671, 0.4025, 0.1726], ["S", "4a", 0.2795, 0.0064, 0.9167], ["S", "4a", 0.4317, 0.3527, 0.1172], ["S", "4a", 0.472, 0.2421, 0.7958]], "relaxed_in": "r²SCAN+rVV10", "starting_structure": "a calculated one from the Alexandria database"}, "ground_state": {"method": "r²SCAN+rVV10", "program": "dft", "energy_above_hull_meV_per_atom": 85, "magnetic_order": "none"}, "notes_on_the_results": {"notes": ["Without the coupling, neither edge is a threefold level that lies clear of the other bands, so no split-off energy is given.", "Spins at the valence edge: the band's two branches lie 1.7 meV apart. The edge is a valley away from the k-points at which time reversal makes them meet, so it has no linear coefficient. Of such points the band comes nearest to the edge at the zone-boundary point k = (0.5, 0.5, −0.5), 30 meV lower, near which its branches part by 2αk, with α of 0.07 eV Å roughly along [2 0 −3] and next to nothing across it.", "Spins at the conduction edge: the band's two branches lie 33 meV apart, with their spins roughly along [1 0 −3]. The edge is a valley away from the k-points at which time reversal makes them meet, so it has no linear coefficient. Of such points the band comes nearest to the edge at the zone-boundary point k = (0.5, 0.5, 0), 130 meV higher, near which its branches part by 2αk, with α of 0.23 eV Å roughly along [1 2 2], 0.08 roughly along [3 0 −1], and next to nothing at right angles to both.", "The remaining notes are on the crystal's structure and ground state.", "Another structure of this formula, one from the Materials Project in space group P1, lies 19 meV per atom below the crystal."]}, "run_times": {"this_property": ["r²SCAN single point (14 atoms, 32 k-points): 13 s on 4 vCPUs (AMD EPYC).", "r²SCAN single point (14 atoms, 5×5×5 k-mesh): 10 s on 16 vCPUs (AMD EPYC).", "r²SCAN single point with band energies, 2 runs (14 atoms, 32 k-points): 15 s (bands at 49 k-points) and 19 s (bands at 78 k-points) on 16 vCPUs.", "r²SCAN+SOC single point with band energies (14 atoms, 32 k-points, with a search for the band edges over many further k-points): 73 s on 16 vCPUs (AMD EPYC).", "Together these used 32 vCPU-minutes."]}}